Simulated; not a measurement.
{"formula": "PdAs2O6", "space_group": "Pmna", "property": "refractive index and optical absorption", "method": {"name": "r²SCAN by independent particles, moved to HSE06's gap, without excitons, local fields, phonons or spin–orbit coupling", "program": "dft", "known_error": "In our tests on 54 crystals with direct gaps over 1.2 eV, it missed the refractive index measured below the gap by 3% on average, while Abbe numbers were about a quarter too high, and absorption near the edge was often only half the measured."}, "notes": ["If this gap lies between the filled and the empty d levels of Pd, excitations within that shell can absorb light far below it.", "The onsets share the error of HSE06's gap. We have no test on such crystals, and in our tests on nine compounds of Pd, Pt or Ir without moments, none an oxide, fluoride or chloride, HSE06 missed the measured gap by 0.3 eV on average, either way.", "Coordinates of k are in the reciprocal axes of the conventional cell.", "The remaining notes are on the crystal's structure and ground state.", "In our tests on compounds of Rh, Ir, Pd, Pt or Au with oxygen or a halogen, the gap in r²SCAN was typically 30 to 50% narrower than HSE06's, which may itself be too wide."], "structure": {"cell": {"a": 13.093, "b": 4.559, "c": 4.506}, "sites": [["Pd", "2a", 0, 0, 0], ["As", "4f", 0.1685, 0.5, 0], ["O", "4g", 0.25, 0.3227, 0.25], ["O", "8i", 0.108, 0.2452, 0.8042]], "relaxed_in": "r²SCAN", "starting_structure": "a guess, made by putting other elements into another crystal's structure, and relaxing or resizing it with learned potentials"}, "values": {"refractive_index_at_long_wavelengths": 1.83, "electronic_permittivity": 3.36, "refractive_index_at_589_nm": 1.87, "refractive_index_at_589_nm_by_polarisation": {"along a": 1.92, "along b": 1.89, "along c": 1.8}, "birefringence_at_long_wavelengths": 0.111, "birefringence_at_589_nm": 0.127, "abbe_number": 31, "onset_of_direct_absorption_at_1_per_μm_eV": 3.94, "onset_above_band_gap_eV": 0.22, "onset_of_direct_absorption_at_10_per_μm_eV": 5.65, "direct_absorption_at_589_nm_per_μm": 0, "efficiency_of_an_ideal_solar_cell_0.5_μm_thick_by_direct_absorption_percent": 0.1}, "ground_state": {"method": "r²SCAN", "program": "dft", "energy_above_hull_meV_per_atom": 62, "magnetic_order": "none"}, "notes_on_the_results": {"notes": ["Every transition is moved up by 1.63 eV, which makes the least direct gap 3.77 eV, as in HSE06. The band gap in HSE06 is 3.72 eV, and without phonons nothing is absorbed between the two.", "The transition across r²SCAN's least direct gap, at the zone-boundary point k = (0, 0.5, 0), is forbidden or nearly so: its Kane energy 2|p|²/m is under 0.01 eV. The first transition at that point whose mean Kane energy is 1 eV or more lies 2.86 eV higher.", "Some polarisation reaches 1 per μm at 3.89 eV, and at 4.15 eV all of them do, a spread of 0.27 eV. By axis, it is first reached at 3.89 eV along a, 4.09 eV along b and 4.15 eV along c.", "Up to 11 eV, the mean ε₂, smoothed by 0.1 eV, has peaks of 0.35 at 4.4 eV, 5.9 at 6.8 eV and 3.2 at 8.4 eV.", "The remaining notes are on the crystal's structure and ground state.", "The crystal lies 62 meV per atom above another structure of this formula, one from the Materials Project in space group P-31m."]}, "run_times": {"this_property": ["HSE06 single point with band energies (18 atoms, 36 k-points, bands at 6 k-points): 18 s on 16 vCPUs (AMD EPYC).", "r²SCAN single point with independent-particle optics (18 atoms, 72 k-points, 36-point k-mesh for the optics, 151 bands, k·p interpolation between the k-points): 98 s on 4 vCPUs (AMD EPYC).", "r²SCAN single point with independent-particle optics (18 atoms, 72 k-points, 1 k-point for the optics, 37 empty bands): 20 s on 4 vCPUs (AMD EPYC).", "Together these used 13 vCPU-minutes."]}}